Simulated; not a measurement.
{"formula": "La2MnScS6", "space_group": "P2_1/c", "property": "a calculation that gave no result", "of": {"calculation": "the electrons' response", "settings": {"functional": "hse06"}}, "method": {"name": "the electrons' response in HSE06, for the crystal as relaxed in r²SCAN", "program": "dft"}, "notes": ["The remaining notes are on the crystal's structure and ground state.", "r²SCAN can choose the wrong magnetic order, or give one to a crystal that really has none."], "caution": "The crystal's structure or ground state is in some doubt; see the notes after the results.", "structure": {"cell": {"a": 6.485, "b": 7.255, "c": 11.347, "beta": 124.62}, "sites": [["La", "4e", 0.2132, 0.1002, 0.7482], ["Mn", "2a", 0, 0, 0], ["Sc", "2d", 0.5, 0, 0.5], ["S", "4e", 0.1282, 0.1833, 0.4455], ["S", "4e", 0.2601, 0.68, 0.4502], ["S", "4e", 0.3486, 0.0219, 0.2393]], "relaxed_in": "r²SCAN", "starting_structure": "a calculated one from the Alexandria database"}, "ground_state": {"method": "r²SCAN", "program": "dft", "energy_above_hull_meV_per_atom": 28, "magnetic_order": "antiferromagnetic"}, "notes_on_the_results": {"notes": ["It was stopped before it finished.", "The remaining notes are on the crystal's structure and ground state.", "Calculated moments can open a gap as narrow as this crystal's in one that is really a metal, as r²SCAN's do in TaSe₂, though a real gap may also be wider."]}, "run_times": {"this_calculation": ["HSE06 single point (40 atoms, 12 k-points, spin-polarised): 2.8 min on 16 vCPUs (Intel Xeon).", "HSE06 DFPT permittivity and Born charges with their ground state, unfinished (40 atoms, 12 k-points, spin-polarised): 14 h on 32 vCPUs (Intel Xeon).", "Together these used 444 vCPU-hours."]}}